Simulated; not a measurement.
{"formula": "AcFeCoSi2", "space_group": "I-4m2", "property": "band gap", "method": {"name": "HSE06, without phonons or spin–orbit coupling", "program": "dft", "known_error": "In our tests HSE06 closed several narrow gaps, of up to 0.3 eV, and an optical one of 0.75 eV. A zero can also be false where the real crystal has a lower symmetry."}, "notes": ["The remaining notes are on the crystal's structure and ground state.", "r²SCAN puts the magnetic metals Cr, Fe and Co too low in energy beside many of their compounds, so one that has been made can seem unstable, most of all where that element is among its competing phases.", "r²SCAN can give a metal moments that are too large, or that the real one lacks, and can choose the wrong order."], "caution": "The crystal's structure or ground state is in some doubt; see the notes after the results.", "structure": {"cell": {"a": 4.107, "c": 10.627}, "sites": [["Ac", "2a", 0, 0, 0], ["Fe", "2c", 0, 0.5, 0.25], ["Co", "2d", 0, 0.5, 0.75], ["Si", "4e", 0, 0, 0.3489]], "relaxed_in": "r²SCAN", "starting_structure": "a calculated one from the Alexandria database"}, "values": {"band_gap_eV": 0.0}, "ground_state": {"method": "r²SCAN", "program": "dft", "energy_above_hull_meV_per_atom": 47, "band_gap_eV": 0.0, "band_gap_with_spin_orbit_eV": 0.0, "magnetic_order": "antiferromagnetic"}, "notes_on_the_results": {"notes": ["The remaining notes are on the crystal's structure and ground state.", "In its magnetic order, a distortion strains the crystal by up to 0.2%, which is averaged out in the structure that is given."]}, "run_times": {"this_property": ["HSE06 single point with band energies (10 atoms, 90 k-points, bands at 9 k-points, spin-polarised): 2.5 min on 32 vCPUs (Intel Xeon).", "HSE06 single point (10 atoms, 90 k-points, spin-polarised): 63 s on 16 vCPUs (Intel Xeon).", "Together these used 96 vCPU-minutes."]}}